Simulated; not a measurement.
{"formula": "WSeS", "space_group": "P-3m1", "property": "point defect", "of": {"defect": "Se on W's site"}, "method": {"name": "DD-RSH-CAM supercell at one k-point, with the atoms held where r²SCAN+rVV10 left them after a search in PBEsol, and corrected for its size", "program": "VASP 6.6.1, with our DFT code for the band gap and the permittivities, and pydefect 0.10.1 for the correction", "known_error": "This sort of defect wasn't checked systematically, but donors' levels deeper than 0.1 eV were 0.4 eV from measured ones on average, and anion vacancies' 0.2 eV."}, "notes": ["Charges from +2 to −2 were calculated, in a supercell of 54 atoms whose images lie 9.7 Å apart. There, at one mean-value k-point, away from Γ, VASP relaxed 18 defect structures with PBEsol, and then, with r²SCAN+rVV10, the best at each charge that the defect held. A relaxation stops, often at its first step in the second functional, once it is predicted to gain under 4 meV more in the first or 8 meV in the second, and that gain is counted. One that runs out of steps may have up to 50 meV left. The size correction (after Kumagai and Oba) uses a static permittivity of 5.9 to 14.1 by axis.", "Only the nearest neighbours are listed, so longer bonds may be left out."], "caution": "The crystal's structure or ground state is in some doubt; see the notes after the results.", "values": {"host_band_gap_eV": 1.4, "stable_charges": [0, -1], "transition_levels": [{"charges": "0/-1", "above_valence_band_eV": 0.82, "below_conduction_band_eV": 0.58}]}, "structure": {"cell": {"a": 3.234, "c": 12.83}, "sites": [["W", "2d", "1/3", "2/3", 0.2402], ["Se", "2d", "1/3", "2/3", 0.6274], ["S", "2d", "1/3", "2/3", 0.879]], "relaxed_in": "r²SCAN+rVV10", "starting_structure": "a calculated one from the Materials Project"}, "ground_state": {"method": "r²SCAN+rVV10", "program": "our DFT code", "energy_above_hull_meV_per_atom": 11, "magnetic_order": "none"}, "notes_on_the_results": {"notes": ["VASP then ran DD-RSH-CAM on four of the defect's structures and on the perfect cell, with the atoms held. Those are the states that were stable in r²SCAN or might become so, and the hybrid hasn't tested any other charge. The valence-band top is the perfect cell's highest level, moved by r²SCAN's step from its k-point to the true top, and the gap of 1.4 eV is DD-RSH-CAM's by our DFT code. These values leave out spin–orbit coupling, which narrows the ground state's gap by 0.05 eV. DD-RSH-CAM's share of exact exchange falls from 100% at short range to 9% at long range, which is the inverse of the crystal's electronic permittivity, and is half way between at 0.4 Å. Where a band edge is made of d levels whose shell isn't full, DD-RSH-CAM's gap can be far too wide: by 1 to 3 eV in the monoxides from MnO to NiO (Liu et al., 2020, J. Phys.: Condens. Matter 32, 015502). In our tests it is 0.7 eV too wide in TiO₂, whose shell is empty, and in LiCoO₂, whose cobalt has no moment, it is 6.5 eV where HSE06 gives 4.2.", "As the Fermi level rises through the gap, the defect's charge goes from 0 to −1. (0/−1) lies 0.82 eV above the valence-band top and 0.58 eV below the conduction-band bottom. No positive state was found to be stable in the gap (though the crossing (+1/0) lies only 0.06 eV inside the valence band).", "Counting from the valence-band top, the study from r²SCAN+rVV10's energies, in HSE06's gap of 1.4 eV, has (0/−1) at 0.72 eV; (−1/−2) at 1.31 eV. That puts (0/−1) 0.67 eV and (−1/−2) 0.08 eV below HSE06's conduction-band bottom.", "At a charge of 0, it has 2 S at 2.40 Å, 2 Se at 2.50 Å and 2 W at 2.73 Å, where W had 3 S at 2.41 Å and 3 Se at 2.52 Å (of which 1 Se is now 3.16 Å away and 1 S is now 2.95 Å away), and lies 0.7 Å off the site. At a charge of −1, with one unpaired electron and 71% of the atoms' spin on two W, it has 2 S at 2.38 Å, 2 Se at 2.53 Å and 2 W at 2.74 Å, where W had 3 S at 2.41 Å and 3 Se at 2.52 Å (of which 1 Se is now 3.18 Å away and 1 S is now 2.94 Å away), and lies 0.7 Å off the site.", "The remaining notes are on the crystal's structure and ground state.", "Only estimates put some other structures of this formula higher, so one may still be lower. They rest on stored DFT results in VASP's r²SCAN+rVV10, shifted by a fit to the scale of our DFT code's r²SCAN+rVV10. Only the shift depends on structures that a learned potential relaxed.", "At its size, the gap in r²SCAN+rVV10 is typically 20 to 40% too narrow, by our tests, and can be under half the real one."]}, "run_times": {"this_property": ["Our DFT code, r²SCAN DFPT permittivity and Born charges with their ground state (6 atoms, 225 k-points, further k-points of its own for the field's response): 11 s on 16 vCPUs (AMD EPYC).", "Our DFT code, RPA@r²SCAN dielectric matrix at one q-point with its ground state (6 atoms, 9 k-points, 1,043 empty bands, 150 eV screening cutoff): 8 s on 16 vCPUs (AMD EPYC).", "Our DFT code, DD-RSH-CAM single point, 2 runs (6 atoms, 225 k-points): 32 to 40 s each on 16 vCPUs (AMD EPYC).", "Our DFT code, DD-RSH-CAM's screened stand-in single point with band energies (6 atoms, 225 k-points, bands at 3 k-points): 79 s on 16 vCPUs (AMD EPYC).", "Our DFT code, r²SCAN single point, 2 runs (6 atoms): 6 s (98 k-points) and 8 s (432 k-points) on 4 vCPUs (AMD EPYC).", "Our DFT code, r²SCAN single point with band energies, 4 runs (6 atoms): from 5 s (225 k-points, bands at 4 k-points) to 11 s (98 k-points, bands at 96 k-points) on 4 vCPUs (AMD EPYC), summing to 30 s.", "Our DFT code, HSE06 single point with band energies (6 atoms, 225 k-points, bands at 4 k-points): 71 s on 16 vCPUs (Intel Xeon).", "Our DFT code, r²SCAN DFPT Γ-point phonons, permittivity and Born charges with their ground state (6 atoms, 225 k-points, further k-points of its own for the field's response): 32 s on 4 vCPUs (AMD EPYC 9R45).", "pydefect, finite-size charge corrections, 19 runs: 2 to 5 s each on 4 vCPUs, summing to 51 s.", "Its runs, timed or not, include those on the perfect crystal, and the semilocal search for the defect's structures."]}}